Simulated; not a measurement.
{"property": "energy of a planar fault", "host": "AlN", "host_structure": "wurtzite", "fault": "I2 stacking fault on (0 0 0 1)", "condition": "+3% of normal strain", "series": ["The I2 stacking fault on (0 0 0 1) in wurtzite AlN, by normal strain"], "definition": "The energy is the excess over the perfect crystal, for each unit of the fault's area. The strain lies along the normal, with the plane's lattice held. Every functional's energy is at r²SCAN's constant normal stress, and counts the work done against that, which is most of the strain's effect, so their agreement on it says little.", "method": "r²SCAN, with plane waves and PAW, in a periodic cell of 40 atoms with no vacuum, and one fault in its 51 Å. The stacking defines the structure, so none was searched for. The atoms and the cell relaxed along the normal, keeping the threefold symmetry. The plane waves faded out smoothly about a cutoff of 510 eV, with Gaussian smearing of 0.01 eV, and energies are taken to zero width. It was relaxed on 9×9×1 k-points, and its energy is on 15×15×1. The DFT code's search for lower electronic states ran on each final structure, and included magnetic ones. HSE06, PBEsol and LDA repeated it as single points on r²SCAN's structures, at 480, 480 and 480 eV. The structures were scaled by 1.002 for PBEsol and 0.994 for LDA, which brings the pure host to that functional's own volume. HSE06 took the coarser mesh, and its energies add r²SCAN's change from that to the finer one. TASK gave band edges alone. There is no spin–orbit coupling, and no vibration or temperature. Neighbours are listed out to 2.30 Å, or to 1.22 times the nearest one's distance if that is more.", "known_errors": "Against measured intrinsic, I2 and single Shockley faults in 20 semiconductors, the median error was 10% (6 mJ/m²) in r²SCAN, 11% in HSE06, 18% in PBEsol and 29% in LDA. r²SCAN missed by a factor of 1.7 to 4.6 in ZnO, where it was low, and in GaN, InN, BeO, ZnS and ZnSe, where it was high. Other stackings' energies weren't checked. Cells half as long again moved 14 faults' energies by 1.2 mJ/m² (0.5%) on average, and at most by 9 (2.5%). The effect of strain or of carriers hasn't been checked against measurements.", "fault_energy_mJ_per_m2": {"r2SCAN": 147, "HSE06": 163, "PBEsol": 130, "LDA": 136}, "agreement": "The methods agree on the sign. They span 33, or 23% of their mean size.", "band_edges": {"about": "These are one-electron levels of the repeated cell, with no exciton. Each shift is from the perfect crystal's edge, aligned by the atoms' potentials midway between faults, and a narrowing over the gap means that the bands overlap. r²SCAN looked for the edges at the crystal's valleys and along lines of the plane's zone, and the other functionals took its best k-points, which are in the cell's first two reciprocal vectors. A share is a level's within 6 Å of a fault's middle, where 25% of the atoms lie. A level that the fault binds weakly or repels depends on the faults' spacing, and on the field that their steps of potential leave between them. A shift away from the gap comes from the repetition, and a lone fault has none. Against 12 measured falls of an exciton's energy at stacking faults, HSE06's narrowing had a median error of 23% (0.03 eV). It was within 15% for six of seven faults in 4H-SiC and 78% too large for the (4,1) fault, and 31 to 52% too small in GaN, ZnO and GaAs. Other boundaries' levels weren't checked. Cells half as long again moved five narrowings by 0.02 eV (14%) on average, and more than doubled 3C-SiC's, which is polar.", "HSE06": {"perfect_gap_eV": 5.416, "narrowing_eV": 0.345, "last_filled_level": {"shift_eV": 0.121, "share_near_a_fault": 0.5, "k_in_the_plane": [0.0, 0.0]}, "first_empty_level": {"shift_eV": -0.224, "share_near_a_fault": 0.98, "k_in_the_plane": [0.5, 0.0]}}, "r2SCAN": {"perfect_gap_eV": 4.729, "narrowing_eV": 0.284, "last_filled_level": {"shift_eV": 0.123, "share_near_a_fault": 0.52, "k_in_the_plane": [0.0, 0.0]}, "first_empty_level": {"shift_eV": -0.16, "share_near_a_fault": 0.98, "k_in_the_plane": [0.5, 0.0]}}, "TASK": {"perfect_gap_eV": 5.734, "narrowing_eV": 0.522, "last_filled_level": {"shift_eV": 0.144, "share_near_a_fault": 0.54, "k_in_the_plane": [0.0, 0.0]}, "first_empty_level": {"shift_eV": -0.378, "share_near_a_fault": 0.98, "k_in_the_plane": [0.5, 0.0]}}, "agreement_on_the_narrowing": "The methods agree on the sign. They span 0.238, or 62% of their mean size."}, "rise_in_an_electron's_potential_energy_across_the_fault_towards_the_cation_face_eV": {"r2SCAN": -0.415, "HSE06": -0.414, "PBEsol": -0.395, "LDA": -0.404}, "at_the_fault_r2SCAN": {"energy_for_each_cell_of_the_plane_meV": 76.9, "area_of_that_cell_ang2": 8.36, "on_the_coarser_mesh_mJ_per_m2": 147, "expansion_along_the_normal_ang": 0.045, "layers_by_cubic_or_hexagonal_stacking": "hhhhhhhhhcchhhhhhhhh", "nearest_inequivalent_atoms": [{"element": "N", "height_ang": -5.46, "stacking": "hexagonal", "neighbours_ang": "3 Al at 1.902, 1 Al at 1.932", "bader_charge_e": -2.5}, {"element": "Al", "height_ang": -4.83, "stacking": "hexagonal", "neighbours_ang": "3 N at 1.902, 1 N at 1.932", "bader_charge_e": 2.5}, {"element": "N", "height_ang": -2.9, "stacking": "hexagonal", "neighbours_ang": "3 Al at 1.902, 1 Al at 1.932", "bader_charge_e": -2.49}, {"element": "Al", "height_ang": -2.27, "stacking": "cubic", "neighbours_ang": "3 N at 1.902, 1 N at 1.943", "bader_charge_e": 2.49}, {"element": "N", "height_ang": -0.32, "stacking": "cubic", "neighbours_ang": "3 Al at 1.905, 1 Al at 1.943", "bader_charge_e": -2.49}, {"element": "Al", "height_ang": 0.32, "stacking": "cubic", "neighbours_ang": "3 N at 1.905, 1 N at 1.942", "bader_charge_e": 2.49}, {"element": "N", "height_ang": 2.26, "stacking": "cubic", "neighbours_ang": "3 Al at 1.905, 1 Al at 1.942", "bader_charge_e": -2.49}, {"element": "Al", "height_ang": 2.9, "stacking": "hexagonal", "neighbours_ang": "3 N at 1.905, 1 N at 1.932", "bader_charge_e": 2.49}, {"element": "N", "height_ang": 4.83, "stacking": "hexagonal", "neighbours_ang": "3 Al at 1.902, 1 Al at 1.932", "bader_charge_e": -2.49}, {"element": "Al", "height_ang": 5.46, "stacking": "hexagonal", "neighbours_ang": "3 N at 1.902, 1 N at 1.932", "bader_charge_e": 2.49}]}, "perfect_crystal_r2SCAN": {"space_group": "P6_3mc (186)", "unstrained_cell_to_which_the_indices_refer": {"a_ang": 3.107, "b_ang": 3.107, "c_ang": 4.979, "alpha": 90.0, "beta": 90.0, "gamma": 120.0}, "bulk_modulus_at_fixed_shape_and_sites_GPa": 211, "unstrained_gap_eV": 4.91, "stress_xx_yy_zz_GPa_tension_positive": [2.7, 2.7, 11.4], "atoms": [{"element": "N", "neighbours_ang": "3 Al at 1.901, 1 Al at 1.934", "bader_charge_e": -2.49}, {"element": "Al", "neighbours_ang": "3 N at 1.901, 1 N at 1.934", "bader_charge_e": 2.49}]}, "structure_r2SCAN": {"space_group": "R3m (160)", "cell_ang": [[3.107, 0.0, 0.0], [1.554, 2.691, 0.0], [-1.554, -0.897, 51.328]], "atoms_ang": ["Al 0.000 0.000 -0.021", "N 0.000 0.000 1.911", "Al 1.554 0.897 2.543", "N 1.554 0.897 4.475", "Al 0.000 0.000 5.108", "N 0.000 0.000 7.040", "Al 1.554 0.897 7.672", "N 1.554 0.897 9.604", "Al 0.000 0.000 10.237", "N 0.000 0.000 12.169", "Al 1.554 0.897 12.802", "N 1.554 0.897 14.734", "Al 0.000 0.000 15.366", "N 0.000 0.000 17.298", "Al 1.554 0.897 17.931", "N 1.554 0.897 19.863", "Al 0.000 0.000 20.495", "N 0.000 0.000 22.427", "Al 1.554 0.897 23.060", "N 1.554 0.897 25.002", "Al 3.107 1.794 25.644", "N 3.107 1.794 27.586", "Al 0.000 0.000 28.227", "N 0.000 0.000 30.159", "Al 3.107 1.794 30.791", "N 3.107 1.794 32.723", "Al 0.000 0.000 33.355", "N 0.000 0.000 35.287", "Al 3.107 1.794 35.920", "N 3.107 1.794 37.852", "Al 0.000 0.000 38.484", "N 0.000 0.000 40.416", "Al 3.107 1.794 41.049", "N 3.107 1.794 42.981", "Al 0.000 0.000 43.613", "N 0.000 0.000 45.545", "Al 3.107 1.794 46.178", "N 3.107 1.794 48.110", "Al 0.000 0.000 48.743", "N 0.000 0.000 50.675"]}, "run_times": ["r²SCAN relaxation of the perfect crystal, in the DFT code (4 atoms): 10 s on 8 vCPUs (AMD EPYC).", "r²SCAN relaxation of a fault, with single points of it and of the perfect crystal, in the DFT code (40 atoms): 215 s on 16 vCPUs (Intel Xeon).", "HSE06 single points on r²SCAN's structures, in the DFT code (40 atoms): 730 s on 16 vCPUs (Intel Xeon).", "PBEsol search for the perfect crystal's volume, in the DFT code (4 atoms): 4 s on 8 vCPUs (AMD EPYC).", "PBEsol single points on r²SCAN's structures, in the DFT code (40 atoms): 65 s on 16 vCPUs (AMD EPYC).", "LDA search for the perfect crystal's volume, in the DFT code (4 atoms): 4 s on 8 vCPUs (AMD EPYC).", "LDA single points on r²SCAN's structures, in the DFT code (40 atoms): 63 s on 16 vCPUs (AMD EPYC).", "TASK single points on r²SCAN's structures, in the DFT code (40 atoms): 105 s on 16 vCPUs (AMD EPYC)."]}